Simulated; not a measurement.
{"formula": "Ti2SnO6", "space_group": "P-31m", "property": "refractive index and optical absorption", "method": {"name": "r²SCAN by independent particles, moved to HSE06's gap, without excitons, local fields, phonons or spin–orbit coupling", "program": "dft", "known_error": "In our tests on 54 crystals with direct gaps over 1.2 eV, it missed the refractive index measured below the gap by 3% on average, while Abbe numbers were about a quarter too high, and absorption near the edge was often only half the measured."}, "notes": ["The onsets share the error of HSE06's gap. In our tests on 25 oxides of early transition metals to which it gave 2 to 4 eV, HSE06 missed the measured gap, mostly an edge of absorption, by 0.4 eV on average, and was usually too wide.", "Coordinates of k are in the reciprocal axes of the conventional cell.", "The remaining notes are on the crystal's structure and ground state.", "The gap in r²SCAN is typically 20 to 30% too narrow, by our tests."], "structure": {"cell": {"a": 5.012, "c": 4.449}, "sites": [["Ti", "2c", "1/3", "2/3", 0], ["Sn", "1b", 0, 0, 0.5], ["O", "6k", 0.3435, 0, 0.2356]], "relaxed_in": "r²SCAN", "starting_structure": "a calculated one from the Alexandria database"}, "values": {"refractive_index_at_long_wavelengths": 2.26, "electronic_permittivity": 5.12, "refractive_index_at_589_nm": 2.35, "refractive_index_at_589_nm_by_polarisation": {"across c": 2.4, "along c": 2.24}, "birefringence_at_long_wavelengths": 0.142, "birefringence_at_589_nm": 0.155, "abbe_number": 21, "onset_of_direct_absorption_at_1_per_μm_eV": 4.18, "onset_above_band_gap_eV": 0.71, "onset_of_direct_absorption_at_10_per_μm_eV": 4.49, "direct_absorption_at_589_nm_per_μm": 0, "efficiency_of_an_ideal_solar_cell_0.5_μm_thick_by_direct_absorption_percent": 0.0}, "ground_state": {"method": "r²SCAN", "program": "dft", "energy_above_hull_meV_per_atom": 45, "magnetic_order": "none"}, "notes_on_the_results": {"notes": ["Every transition is moved up by 1.11 eV, which makes the least direct gap 3.97 eV, as in HSE06. The band gap in HSE06 is 3.47 eV, and without phonons nothing is absorbed between the two.", "The transition across r²SCAN's least direct gap, at a point near k = (0.33, 0.3, 0.25), is weak: its Kane energy 2|p|²/m is 0.02 eV, as a mean over polarisations (0.03 across c and 0.00 along c). That is summed over the 2 transitions within about 0.03 eV of the lowest. The first transition at that point whose mean Kane energy is 1 eV or more lies 0.88 eV higher.", "The polarisations' onsets lie close together: their spread, from where one reaches 1 per μm to where all do, is 0.02 eV.", "Up to 11 eV, the mean ε₂, smoothed, has peaks of 7.4 at 5.0 eV, 7.8 at 5.6 eV and 8.2 at 8.7 eV."]}, "run_times": {"this_property": ["HSE06 single point with band energies (9 atoms, 5×5×5 k-mesh, bands at 5 k-points): 10 s on 16 vCPUs (AMD EPYC).", "r²SCAN single point with independent-particle optics, 2 runs (9 atoms, 252 k-points): 8 s (1 k-point for the optics, 24 empty bands) and 2.6 min (34 empty bands) on 4 vCPUs (AMD EPYC).", "Together these used 14 vCPU-minutes."]}}